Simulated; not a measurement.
{"formula": "Sc3RuC4", "space_group": "Immm", "property": "shifts of the vibrations at Γ with pressure", "method": {"name": "harmonic modes at Γ, from force constants by perturbation theory in r²SCAN, in cells with 2% less and more volume, with the shape and atoms relaxed", "program": "The DFT code, with our own scripts for the modes and their slopes", "known_error": "In our only test on a metal, Sb, the slope was nearly twice the measured one, while in 14 insulators without moments, half of 62 measured slopes, all under 10 cm⁻¹ per GPa, were met within 0.4."}, "notes": ["A Grüneisen parameter is −d ln ν/d ln V, and a slope is that times the frequency over the bulk modulus, both at zero pressure and 0 K.", "In our tests on 20 non-magnetic metals in r²SCAN, 1.5 times the k-points along each axis changed the highest line's Grüneisen parameter by 3% or less in 18, and by 10 and 14% in the other two.", "In our tests, two codes' Grüneisen parameters differed by up to 0.15 for lines above 170 cm⁻¹, and mostly by up to 0.4 for those from 90 to 150, and none under 90 was compared.", "The k-points can move a metal's low modes far: in our tests a denser mesh raised one by half in one metal, and made a large imaginary one real in another.", "Wavevectors q are in the reciprocal axes of the conventional cell."], "caution": "Some of these results are doubtful; see the notes after them.", "values": {"highest_mode_slope_cm-1_per_GPa": 3.9, "highest_mode_gruneisen_parameter": 0.64, "least_gruneisen_parameter_of_modes_from_50_cm-1": 0.61, "modes": [{"frequency_cm-1": 188, "symmetry": "B2u", "allowed_in": "infrared", "gruneisen_parameter": 1.81, "slope_cm-1_per_GPa": 1.8, "kinetic_energy_and_motion": "Sc 66%, Ru 32%"}, {"frequency_cm-1": 199, "symmetry": "B3u", "allowed_in": "infrared", "gruneisen_parameter": 1.75, "slope_cm-1_per_GPa": 1.9, "kinetic_energy_and_motion": "Sc 64%, Ru 35%"}, {"frequency_cm-1": 205, "symmetry": "B1u", "allowed_in": "infrared", "gruneisen_parameter": 1.05, "slope_cm-1_per_GPa": 1.1, "kinetic_energy_and_motion": "Sc 71%, Ru 28%"}, {"frequency_cm-1": 226, "symmetry": "B2g", "allowed_in": "Raman", "gruneisen_parameter": 1.23, "slope_cm-1_per_GPa": 1.5, "kinetic_energy_and_motion": "Sc 93%"}, {"frequency_cm-1": 237, "symmetry": "B3u", "allowed_in": "infrared", "gruneisen_parameter": 1.72, "slope_cm-1_per_GPa": 2.2, "kinetic_energy_and_motion": "Sc 68%, Ru 28%"}, {"frequency_cm-1": 285, "symmetry": "B1u", "allowed_in": "infrared", "gruneisen_parameter": 1.66, "slope_cm-1_per_GPa": 2.5, "kinetic_energy_and_motion": "Sc 68%, Ru 32%"}, {"frequency_cm-1": 295, "symmetry": "B3g", "allowed_in": "Raman", "gruneisen_parameter": 1.18, "slope_cm-1_per_GPa": 1.9, "kinetic_energy_and_motion": "Sc 87%"}, {"frequency_cm-1": 300, "symmetry": "B2u", "allowed_in": "infrared", "gruneisen_parameter": 1.72, "slope_cm-1_per_GPa": 2.8, "kinetic_energy_and_motion": "Sc 71%, Ru 24%"}, {"frequency_cm-1": 301, "symmetry": "Ag", "allowed_in": "Raman", "gruneisen_parameter": 1.38, "slope_cm-1_per_GPa": 2.2, "kinetic_energy_and_motion": "Sc 98%"}, {"frequency_cm-1": 362, "symmetry": "B2g", "allowed_in": "Raman", "gruneisen_parameter": 2.07, "slope_cm-1_per_GPa": 4.0, "kinetic_energy_and_motion": "C 93%; shifts C₂ groups"}, {"frequency_cm-1": 405, "symmetry": "B3u", "allowed_in": "infrared", "gruneisen_parameter": 1.98, "slope_cm-1_per_GPa": 4.3, "kinetic_energy_and_motion": "C 79%, Sc 20%; shifts C₂ groups"}, {"frequency_cm-1": 422, "symmetry": "B3g", "allowed_in": "Raman", "gruneisen_parameter": 1.75, "slope_cm-1_per_GPa": 4.0, "kinetic_energy_and_motion": "C 88%; shifts C₂ groups"}, {"frequency_cm-1": 448, "symmetry": "B2u", "allowed_in": "infrared", "gruneisen_parameter": 1.78, "slope_cm-1_per_GPa": 4.3, "kinetic_energy_and_motion": "C 77%; shifts C₂ groups"}, {"frequency_cm-1": 461, "symmetry": "Au", "allowed_in": "neither Raman nor infrared", "gruneisen_parameter": 1.29, "slope_cm-1_per_GPa": 3.2, "kinetic_energy_and_motion": "C 100%; turns C₂ groups"}, {"frequency_cm-1": 497, "symmetry": "B1u", "allowed_in": "infrared", "gruneisen_parameter": 1.79, "slope_cm-1_per_GPa": 4.8, "kinetic_energy_and_motion": "C 82%; shifts C₂ groups"}, {"frequency_cm-1": 512, "symmetry": "B1g", "allowed_in": "Raman", "gruneisen_parameter": 0.93, "slope_cm-1_per_GPa": 2.5, "kinetic_energy_and_motion": "C 100%; turns C₂ groups"}, {"frequency_cm-1": 520, "symmetry": "Ag", "allowed_in": "Raman", "gruneisen_parameter": 1.94, "slope_cm-1_per_GPa": 5.4, "kinetic_energy_and_motion": "C 98%; shifts C₂ groups"}, {"frequency_cm-1": 606, "symmetry": "B3g", "allowed_in": "Raman", "gruneisen_parameter": 1.11, "slope_cm-1_per_GPa": 3.6, "kinetic_energy_and_motion": "C 99%; turns C₂ groups"}, {"frequency_cm-1": 651, "symmetry": "B2u", "allowed_in": "infrared", "gruneisen_parameter": 0.95, "slope_cm-1_per_GPa": 3.3, "kinetic_energy_and_motion": "C 98%; turns C₂ groups"}, {"frequency_cm-1": 1107, "symmetry": "B1u", "allowed_in": "infrared", "gruneisen_parameter": 0.61, "slope_cm-1_per_GPa": 3.6, "kinetic_energy_and_motion": "C 99%; stretches C–C"}, {"frequency_cm-1": 1145, "symmetry": "Ag", "allowed_in": "Raman", "gruneisen_parameter": 0.64, "slope_cm-1_per_GPa": 3.9, "kinetic_energy_and_motion": "C 100%; stretches C–C"}], "bulk_modulus_GPa": 187, "percent_change_of_axes_for_1_percent_of_volume": {"a": 0.52, "b": 0.17, "c": 0.31}}, "structure": {"cell": {"a": 3.311, "b": 4.495, "c": 12.366}, "sites": [["Sc", "2a", 0, 0, 0], ["Sc", "4j", 0.5, 0, 0.3105], ["Ru", "2c", 0.5, 0.5, 0], ["C", "8l", 0, 0.3416, 0.3705]], "relaxed_in": "r²SCAN", "starting_structure": "a measured one from the Crystallography Open Database"}, "ground_state": {"method": "r²SCAN", "program": "dft", "energy_above_hull_meV_per_atom": 0, "magnetic_order": "none"}, "notes_on_the_results": {"notes": ["If it's really a metal, free electrons largely hide the infrared lines.", "Its harmonic spectrum, by frozen waves, has a mode of 137i cm⁻¹ at q = (1/2, 0, 1/2), so the crystal may distort at 0 K, and all of this is for the undistorted structure."]}, "run_times": {"this_property": ["r²SCAN relaxation in a fixed cell, 8 runs (8 atoms, 960 k-points): from 9 s (2 steps) to 15 s (5 steps) on 16 vCPUs (AMD EPYC), summing to 90 s.", "r²SCAN DFPT Γ-point phonons with their ground state, 3 runs (8 atoms, 960 k-points): 8.2 to 11 min each on 16 vCPUs (AMD EPYC), summing to 29 min.", "Together these used 8.2 vCPU-hours."]}}